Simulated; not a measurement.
{"formula": "Ga2Te3", "space_group": "Cc", "property": "point defect", "of": {"defect": "interstitial Te"}, "method": {"name": "r²SCAN+rVV10 supercell at one k-point, searched from several starting structures in PBEsol, corrected for its size, and set against HSE06's band edges", "program": "VASP 6.6.1, with our DFT code for the band edges and the permittivity, and pydefect 0.10.1 for the correction", "known_error": "This sort of defect wasn't checked systematically, but donors' levels deeper than 0.1 eV were 0.4 eV from measured ones on average, and anion vacancies' 0.6 eV; formation energies were 0.5 eV off for Schottky and Frenkel pairs, nearly all in halides, and a like calculation of neutral oxygen vacancies was 0.8 eV off."}, "notes": ["Charges from +2 to −2 were calculated, in a supercell of 50 atoms whose images lie 11.7 Å apart. There, at one mean-value k-point, away from Γ, VASP relaxed 19 defect structures with PBEsol, and then, with r²SCAN+rVV10, the best at each charge that the defect held. A relaxation stops, often at its first step in the second functional, once it is predicted to gain under 4 meV more in the first or 8 meV in the second, and that gain is counted. One that runs out of steps may have up to 50 meV left. The size correction (after Kumagai and Oba) uses a static permittivity of 12.0 to 15.3 by axis.", "The remaining notes are on the crystal's structure and ground state.", "Without spin–orbit coupling, a narrow gap in r²SCAN+rVV10 of a compound of Sb, Te, Hg or Tl can be too wide as well as too narrow.", "With spin–orbit coupling a gap in r²SCAN+rVV10 is usually too narrow, so it needn't be nearer the real one than the gap without."], "caution": "Some of these results are doubtful; see the notes after them.", "values": {"host_band_gap_eV": 1.35, "stable_charges": [2, 0, -2], "further_charges_may_be_stable": true, "transition_levels": [{"charges": "+2/0", "above_valence_band_eV": 0.04, "below_conduction_band_eV": 1.31}, {"charges": "0/-2", "above_valence_band_eV": 1.26, "below_conduction_band_eV": 0.08}], "formation_energy_with_fermi_level_at_valence_band_top_eV": {"+2": 1.61, "+1": 1.66, "0": 1.68, "-1": 3.01, "-2": 4.21}, "formation_energy_with_fermi_level_in_mid_gap_eV": 1.68, "growth_for_these_energies": {"favours_the_defect": "most", "chemical_potentials_from_elements_at_0_K_eV": {"Te": -0.05}, "in_equilibrium_with": ["solid Ga₂Te₅ from the Materials Project"]}, "opposite_growth": {"chemical_potentials_from_elements_at_0_K_eV": {"Te": -0.19}, "in_equilibrium_with": ["solid Ga₇Te₁₀ from the Materials Project"], "adds_to_formation_energy_eV": 0.14}}, "structure": {"cell": {"a": 7.231, "b": 12.634, "c": 7.21, "beta": 108.83}, "sites": [["Ga", "4a", 0, 0.0866, 0], ["Ga", "4a", 0.0283, 0.2497, 0.5032], ["Te", "4a", 0.1275, 0.4176, 0.3581], ["Te", "4a", 0.1384, 0.2637, 0.8915], ["Te", "4a", 0.1697, 0.0772, 0.3873]], "relaxed_in": "r²SCAN+rVV10", "starting_structure": "a calculated one from the Materials Project"}, "ground_state": {"method": "r²SCAN+rVV10", "program": "our DFT code", "energy_above_hull_meV_per_atom": 0, "magnetic_order": "none"}, "notes_on_the_results": {"notes": ["Aligned by the mean electrostatic potential, HSE06's valence-band top lies 0.21 eV below r²SCAN+rVV10's, and its conduction-band bottom 0.21 eV above r²SCAN+rVV10's, whose gap is 0.93 eV with the supercell's settings. These values leave out spin–orbit coupling, which narrows the ground state's gap by 0.16 eV. Unless it is said below, a deep level stays put while those edges move, so its depth changes by that edge's shift.", "The level (+2/0) takes more than one electron at once, but there the charge +1 lies 0.02 eV higher, so near that a negative U isn't shown. The level (0/−2) takes more than one electron at once, but there the charge −1 lies 0.06 eV higher, so near that a negative U isn't shown.", "At a charge of −2, it has 2 Ga at 2.58 to 2.67 Å and 1 Te at 2.94 Å, and 3 Te atoms have moved 0.7 to 0.9 Å away from it. At a charge of 0, it has 1 Ga at 2.73 Å and 2 Te at 2.80 to 3.04 Å, and one Te atom has moved 1.3 Å away from it. At a charge of +2, it has 4 Te at 2.84 to 3.20 Å, and 2 Te atoms have moved 0.8 to 1.0 Å off their sites.", "From its element at 0 K, whatever else that would form, it costs 0.05 eV less.", "That near the valence-band top, and at so high a charge, (+2/0) may not lie in the gap at all, given the error of the correction for the cell's size. That near the conduction-band bottom, and at so high a charge, (0/−2) may not lie in the gap at all, given the error of the correction for the cell's size.", "The level (+2/0) lies inside r²SCAN's own valence band, and would leave the gap if it moved with that edge to HSE06's. The level (0/−2) lies inside r²SCAN's own conduction band, and would leave the gap if it moved with that edge to HSE06's. Only its likeliest places were calculated, so a lower one may have been missed. Only the nearest neighbours are listed, so longer bonds may be left out."]}, "run_times": {"this_property": ["Our DFT code, r²SCAN single point, 2 runs (10 atoms): 14 s (36 k-points) and 27 s (5×5×5 k-mesh) on 4 vCPUs (AMD EPYC).", "Our DFT code, r²SCAN single point with band energies (10 atoms, 36 k-points, bands at 79 k-points): 18 s on 16 vCPUs (AMD EPYC).", "Our DFT code, r²SCAN single point with band energies, 3 runs (10 atoms): from 18 s (4×4×4 k-mesh, bands at 4 k-points) to 26 s (36 k-points, bands at 46 k-points) on 4 vCPUs (AMD EPYC), summing to 68 s.", "Our DFT code, HSE06 single point with band energies (10 atoms, 60 k-points, bands at 5 k-points): 5.0 min on 16 vCPUs (AMD EPYC).", "Our DFT code, r²SCAN DFPT Γ-point phonons, permittivity and Born charges with their ground state (10 atoms, 80 k-points, 6×6×6 k-mesh for the density and further k-points of its own for the field's response): 3.9 min on 16 vCPUs (AMD EPYC).", "pydefect, finite-size charge corrections, 17 runs: 1 to 3 s each on 4 vCPUs, summing to 38 s.", "Its runs, timed or not, include those on the perfect crystal, and any on an element, but not those behind its hull of competing phases."]}}